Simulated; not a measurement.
{"formula": "Ni3Ga2S2", "space_group": "R-3m", "property": "plasma frequency and Fermi velocity", "method": {"name": "r²SCAN", "program": "The DFT code and BoltzTraP2 26.3.1", "known_error": "In our tests on 28 metals, its plasma frequencies missed the measured ones by 13% in the median and were mostly too high, most of all in the magnets Fe and FeSn, at 1.7 and 2.6 times the measured."}, "notes": ["BoltzTraP2 interpolated the bands from 580 irreducible k-points. The sums over the Fermi surface are at 300 K, without spin–orbit coupling. The plasma frequency is Drude's, unscreened. All electrons are taken to have one mean free path λ, which isn't calculated. Correlations that make electrons heavier are left out.", "These are the figures of the magnetic order that is given, and can change much with that order."], "caution": "The crystal's structure or ground state is in some doubt; see the notes after the results.", "structure": {"cell": {"a": 5.171, "c": 12.829}, "sites": [["Ni", "9d", 0.5, 0, 0.5], ["Ga", "3a", 0, 0, 0], ["Ga", "3b", 0, 0, 0.5], ["S", "6c", 0, 0, 0.2858]], "relaxed_in": "r²SCAN", "starting_structure": "a calculated one from the Alexandria database"}, "values": {"plasma_frequency_eV": 3.33, "rms_fermi_velocity_1e5_m_per_s": 3.54, "resistivity_times_mean_free_path_1e-16_ohm_m2": 17.2, "lowest_plasma_frequency_eV": 3.07, "highest_plasma_frequency_eV": 3.45, "resistivity_times_mean_free_path_along_best_axis_1e-16_ohm_m2": 16.5, "resistivity_times_mean_free_path_along_worst_axis_1e-16_ohm_m2": 18.6, "spin_polarisation_of_current_percent": 1}, "ground_state": {"method": "r²SCAN", "program": "dft", "energy_above_hull_meV_per_atom": 106, "magnetic_order": "ferromagnetic", "kind_of_order_is_decided_in_this_method": false}, "notes_on_the_results": {"notes": ["The plasma frequency is 3.45 eV in the ab plane and 3.07 along c, with a root mean square of 3.33.", "The resistivity times λ is 16.5 × 10⁻¹⁶ Ω m² in the ab plane and 18.6 along c, with a harmonic mean of 17.2.", "The mean plasma frequency is 2.37 eV for the majority spin and 2.34 eV for the minority spin, which add in squares. In these sums the two spins have 0.17 and 0.31 states per eV and atom, with root-mean-square velocities of 4.23 and 3.09 × 10⁵ m/s. With one relaxation time, the current's spin polarisation is 1%, in favour of the majority spin.", "The remaining notes are on the crystal's structure and ground state.", "The magnetic order is undecided, since the lowest states are too close to rank with confidence. DFT often gives a metal weak moments that the real one lacks, so this one's may not be real."]}, "run_times": {"this_property": ["r²SCAN single point with band energies, 5 runs (7 atoms, 1,024 k-points, spin-polarised): from 12 s (bands at 85 k-points) to 21 s (bands at 320 k-points) on 16 vCPUs (AMD EPYC), summing to 86 s.", "BoltzTraP2, band interpolation and Boltzmann transport, 3 runs (7 atoms, 10 bands): from 7 s (580 irreducible k-points) to 9 s (85 irreducible k-points) on 4 vCPUs (AMD EPYC), summing to 24 s.", "Together these used 25 vCPU-minutes."]}}